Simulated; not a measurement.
{"formula": "V2MoPd", "space_group": "P4/mmm", "property": "magnetic ground state among collinear orders", "method": {"name": "r²SCAN", "program": "dft", "known_error": "On metals of V to Ni other than oxides and halides in our tests, it told rightly whether a magnet has a net moment or is an antiferromagnet in 82 of 96, made strong magnets' net moments 14% too large on average, and gave moments to 13 of 22 that have no magnetic order. Its competing phases and elements may have used any of our builds. Put on one zero, their energies agreed within 0.13 meV per atom in nine of ten, but about one magnetic run in fifty ended in another state."}, "notes": ["The moments are spins alone, and a site's is that within a sphere whose radius is about 0.4 of its atom's shortest bond.", "Plain r²SCAN's moments in the antiferromagnetic metals that we tested were about right where the measured ones are large, but 1 to 2 μB too high where those are about 2 μB or less. Plain r²SCAN also gives moments, small or large, to many metals that have no magnetic order."], "caution": "Some of these results are doubtful; see the notes after them.", "values": {"magnetic_order": "antiferromagnetic", "kind_of_order_is_decided_in_this_method": true, "net_moment_μB_per_formula_unit": 0.0, "site_moments_μB": {"V": [0.87, -0.87], "Pd": [0.15, -0.15]}, "list_of_orders": [{"order": "the ground state's order (spins opposed in all of the V–V pairs at 2.84 Å, none at 3.10 Å and none at 3.17 Å)", "energy_meV_per_magnetic_atom": -10.9}, {"order": "spins opposed in all of the V–V pairs at 2.84 Å, all at 3.10 Å and none at 3.17 Å", "energy_meV_per_magnetic_atom": -3.4}, {"order": "parallel spins (0.4 μB on Mo)", "energy_meV_per_magnetic_atom": 0}]}, "structure": {"cell": {"a": 3.085, "c": 6.057}, "sites": [["V", "2g", 0, 0, 0.2346], ["Mo", "1c", 0.5, 0.5, 0], ["Pd", "1d", 0.5, 0.5, 0.5]], "relaxed_in": "r²SCAN", "starting_structure": "a calculated one from the Alexandria database"}, "ground_state": {"method": "r²SCAN", "program": "dft", "energy_above_hull_meV_per_atom": 75}, "notes_on_the_results": {"notes": ["By their coarse meshes of k-points, the list's energies can be several meV off.", "Spins are opposed in all of the V–V pairs at 2.84 Å and in none at 3.08 Å. The spins form (001) layers 2.8 to 3.2 Å apart, two up and two down.", "This is the lowest state found from 15 collinear starts. The list's distances and energies, per V, are from rougher runs with fewer k-points, on the structure relaxed from parallel spins. With the two compared states relaxed and with the full k-points, this state lies 12.2 meV per V below parallel spins. The list leaves out further states, from +12.4 up."]}}